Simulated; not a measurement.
{"material": "amorphous Ti₅₆Si₂₁Zr₁₇Ge₆ oxide", "family": "optical oxide films and glasses", "design": {"base": "Ti", "second": "Ge", "second_percent": 6, "third": "Si", "third_percent": 21, "fourth": "Zr", "fourth_percent": 17}, "nominal_atomic_percent": {"Ge": 2.0, "O": 66.67, "Si": 7.0, "Ti": 18.67, "Zr": 5.67}, "method": "The learned potential PET-MAD-S 1.6 cooled 6 melts of about 100 atoms (starting temperature 3000 to 3600 K) at 67 to 80 K/ps, with its pressure corrected to DFT's, to 45% of their starting temperature, and then to 300 K in a few ps. r²SCAN+rVV10 then relaxed each glass's atoms and volume at 0 K. Springs kept the hot anions from pairing. So fast a quench leaves more disorder than a real glass has, and the composition may really crystallise or unmix. VASP then calculated the cells in r²SCAN+rVV10 at one k-point, without spin. A cell counts as relaxed if no force is over 0.15 eV/Å. A learned potential proposes how the ions follow a strain or a field, and directions in which it slides are pinned. That can leave one cell's modulus a fifth too high. The moduli are Voigt's averages, an upper bound. Neighbours are counted within 1.32 times the cation's usual distance to its three nearest anions, and their means are over the cations. The mean bond length averages each kind of bond's median. The formation energy is from the elements' crystals and molecules, whose runs had their own cutoff and k-meshes, with no correction. The electrons' responses are plain r²SCAN's. The spectrum is of independent electrons on a finer mesh, with the empty bands raised by HSE06's shift. Tauc's line is fitted where α is 30,000 to 200,000 per cm, and no gap is given where it ends well below the cells' lowest transitions. The index is at 633 nm, from ε∞ in a finite field, with that spectrum's dispersion.", "check_against_measurements": {"summary": "Against measurements on dense films and bulk glasses of oxides and oxynitrides, this method's mean error, and its root-mean-square error in a change, were: density 1% low and 5% (45 cases); Young's modulus 18% low and 21% (29 cases); index 1% high and 3% (34 cases); dielectric constant κ 3% low and 37% (76 cases); Tauc gap 13% low and 23% (31 cases, and 1 with no value). Over amorphous materials of all sorts, they were 1% high and 2% for 50 bond lengths, and 1% high and 13% for 53 coordination numbers. No formation energy or thermal conductivity was compared.", "properties": {"density": {"bar": "met", "least_change_taken_as_resolved": "12%"}, "Young's modulus": {"bar": "missed, with an error in a change of 21% (23% among films), against a bar of 11% and 64% for predicting no change", "least_change_taken_as_resolved": "26%"}, "refractive index": {"bar": "missed, with an error in a change of 4.1% among films, against a bar of 3.5% and 19% for predicting no change", "least_change_taken_as_resolved": "7%"}, "dielectric constant κ": {"bar": "missed, with an error in a change of 37% (45% among films), against a bar of 15% and 90% for predicting no change", "least_change_taken_as_resolved": "57%"}, "Tauc gap": {"bar": "missed, with an error in a change of 23%, against a bar of 9% and 39% for predicting no change", "least_change_taken_as_resolved": "26%"}, "mean bond length": {"bar": "missed, with an error in a change of 2.7% among films, against a bar of 2% and 22% for predicting no change", "least_change_taken_as_resolved": "4%"}, "mean coordination number": {"bar": "missed, with an error in a change of 13% (15% among films), against a bar of 10% and 69% for predicting no change", "least_change_taken_as_resolved": "17%"}}}, "density_g_per_cm3": {"mean": 3.845, "standard_error": 0.033, "cells": 6}, "youngs_modulus_gpa": {"mean": 98.618, "standard_error": 2.493, "cells": 6}, "refractive_index": {"mean": 2.103, "standard_error": 0.012, "cells": 4}, "static_dielectric_constant": {"mean": 18.73, "standard_error": 0.501, "cells": 4}, "tauc_gap_ev": {"mean": 4.246, "standard_error": 0.043, "cells": 4}, "mean_coordination": {"mean": 5.254, "standard_error": 0.037, "cells": 6}, "mean_bond_length_angstrom": {"mean": 1.921, "standard_error": 0.006, "cells": 6}, "formation_energy_ev_per_atom": {"mean": -3.169, "standard_error": 0.006, "cells": 6}, "reuss_lower_bound_on_youngs_modulus_gpa": 82.865, "neighbours": {"Ge": {"O": {"number": 4.417, "median_distance_angstrom": 1.768}}, "O": {"Ge": {"number": 0.132, "median_distance_angstrom": 1.768}, "Si": {"number": 0.423, "median_distance_angstrom": 1.627}, "Ti": {"number": 1.525, "median_distance_angstrom": 1.934}, "Zr": {"number": 0.547, "median_distance_angstrom": 2.148}}, "Si": {"O": {"number": 4.048, "median_distance_angstrom": 1.627}}, "Ti": {"O": {"number": 5.425, "median_distance_angstrom": 1.934}}, "Zr": {"O": {"number": 6.471, "median_distance_angstrom": 2.148}}}, "spectrum": {"note": "Near and below the gap it includes the defect states that so fast a quench leaves.", "photon_energy_ev": [3.2, 3.7, 4.2, 4.7, 5.2, 5.7, 6.2, 6.7, 7.2], "epsilon_2": [0.0, 0.0, 0.018, 0.571, 2.25, 4.212, 4.639, 4.454, 4.312]}, "notes_on_the_results": {"remarks": ["HSE06's highest filled and lowest empty levels at Γ, which may be a defect's, lie 4.37, 4.05, 4.19, 4.20 eV apart in the cells. It puts the six levels on each side of the gap 1.23 eV further apart, on average, than r²SCAN does.", "Tauc's line is fitted to the cells' mean r²SCAN spectrum of independent electrons, raised by that much, where α is 30,000 to 200,000 cm⁻¹. α first reaches 10,000 cm⁻¹ at 4.45 eV and 100,000 cm⁻¹ at 4.90 eV.", "The cells' own indices are 2.114, 2.107, 2.070, 2.123, and those cells' mean density is 3.822 g/cm³."]}, "run_times": ["melt and quench on the learned potential PET-MAD-S 1.6 (with VASP's single points, to correct its pressure), 6 runs (99 to 102 atoms): 6,734 to 10,673 s each on 4 vCPUs (AMD EPYC).", "r²SCAN+rVV10 relaxation in VASP, 6 runs (99 to 102 atoms): 1,105 to 4,329 s each on 16 vCPUs (AMD EPYC, Intel Xeon).", "r²SCAN response to a field in VASP, 4 runs (99 to 102 atoms): 1,321 to 2,678 s each on 16 vCPUs (AMD EPYC).", "r²SCAN+rVV10 force constants in VASP, 4 runs (99 to 102 atoms): 1,000 to 1,844 s each on 16 vCPUs (AMD EPYC, Intel Xeon).", "r²SCAN+rVV10 elastic constants in VASP, 6 runs (99 to 102 atoms): 1,814 to 4,927 s each on 16 vCPUs (AMD EPYC, Intel Xeon).", "HSE06 levels in VASP, 4 runs (99 to 102 atoms): 163 to 270 s each on 16 vCPUs (AMD EPYC, Intel Xeon).", "r²SCAN optical spectrum in VASP, 4 runs (99 to 102 atoms): 559 to 922 s each on 16 vCPUs (AMD EPYC)."]}